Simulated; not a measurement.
{"formula": "Ni7PdSi8", "space_group": "P-1", "property": "barrier to an atom's migration", "of": {"atom": "Si", "mechanism": "interstitial", "path": "the easiest"}, "method": {"name": "a search for hops in the learned potential PET-MAD, which gave no path to be calculated in r²SCAN", "program": "UPET 0.3.1 and ASE 3.30", "known_error": "For self-interstitials in our tests, plain r²SCAN was within 0.06 eV of the measured barrier in four pure metals, and 0.8 eV above it in platinum."}, "notes": ["The search ran in the learned potential PET-MAD, in a supercell of 64 atoms that repeats every 8.8 Å, with the crystal's lattice held. The interstitial and its saddles were then relaxed again in a cell of 256 atoms (15.3 Å), whose energies are given.", "Within one search, any second potential only recalculates the energies, with no atom moved, and its figures aren't given here."], "values": {"barrier_eV": null}, "structure": {"cell": {"a": 7.653, "b": 7.67, "c": 8.481, "alpha": 114.39, "beta": 114.27, "gamma": 94.95}, "sites": [["Ni", "2i", 0.029, 0.3393, 0.3773], ["Ni", "2i", 0.1616, 0.9668, 0.6213], ["Ni", "2i", 0.2247, 0.9147, 0.1267], ["Ni", "2i", 0.2777, 0.5907, 0.8701], ["Ni", "2i", 0.3405, 0.5273, 0.3751], ["Ni", "2i", 0.4137, 0.2195, 0.1277], ["Ni", "2i", 0.4686, 0.1564, 0.6196], ["Pd", "2i", 0.0921, 0.2783, 0.8748], ["Si", "2i", 0.064, 0.6349, 0.382], ["Si", "2i", 0.1118, 0.1894, 0.1309], ["Si", "2i", 0.1414, 0.0673, 0.3821], ["Si", "2i", 0.2111, 0.622, 0.1345], ["Si", "2i", 0.3063, 0.8897, 0.8744], ["Si", "2i", 0.3629, 0.4448, 0.6257], ["Si", "2i", 0.4016, 0.3053, 0.8747], ["Si", "2i", 0.4418, 0.8598, 0.6236]], "relaxed_in": "r²SCAN", "starting_structure": "an ordered model of a disordered alloy, made by putting other elements into a structure from the Materials Project or the Crystallography Open Database and relaxing it with the learned potential PET-OMat"}, "ground_state": {"method": "r²SCAN", "program": "dft", "energy_above_hull_meV_per_atom": 21, "magnetic_order": "none"}, "notes_on_the_results": {"notes": ["No barrier is given, since in the learned potential PET-MAD the extra Si takes a site of Ni and pushes that atom out, which would then move on in its place.", "The interstitial can rest in several forms. The lowest turned up only along one of the paths, and is at (0.41, 0.22, 0.15), with 3 Ni at 2.24 to 2.52 Å and 4 Si at 2.32 to 2.59 Å (1 atom of Ni has moved 2.1 Å). Form A, which is 0.51 eV higher, is at (0.33, 0.51, 0.36), with 3 Ni at 2.28 to 2.59 Å and 6 Si at 2.38 to 2.68 Å (1 atom of Ni has moved 2.2 Å). Form B, which is 0.55 eV higher, is at (0.49, 0.08, 0.88), with 6 Ni at 2.25 to 2.42 Å and 4 Si at 2.29 Å. Form C, which is 0.61 eV higher, is at (0.00, 0.42, 0.13), with 4 Ni at 2.23 to 2.36 Å, 4 Si at 2.28 to 2.36 Å and 2 Pd at 2.42 to 2.52 Å. Form D, which is 0.66 eV higher, is a pair of Si atoms 2.38 Å apart that share one Si7 site. Form E, which is 0.72 eV higher, is a pair of Si atoms 2.40 Å apart that share one Si7 site. Form F, which is 0.87 eV higher, is at (0.74, 0.33, 0.37), with 6 Ni at 2.24 to 2.39 Å and 4 Si at 2.25 to 2.30 Å. Form G, which is 0.89 eV higher, is at (0.34, 0.25, 0.37), with 6 Ni at 2.21 to 2.46 Å and 4 Si at 2.26 to 2.30 Å. Form H, which is 0.87 eV higher, is a pair of Si atoms 2.30 Å apart that share one Si1 site.", "Energies are counted from the interstitial's lowest form. The interstitial's lowest hops are one from form B to form D, in which 2 atoms move together, by 1.63 and 0.90 Å, with its saddle at 0.88 eV; one from form B to form D, in which 3 atoms move together, by 1.91, 1.67 and 1.03 Å, at 0.90 eV; one from form F to form H, of 0.79 Å, at 0.97 eV; one from form C to form G, in which 2 atoms move together, by 2.00 and 1.89 Å, at 1.02 eV; one from form B to form E, in which 2 atoms move together, by 1.69 and 0.93 Å, at 1.10 eV. Of 80 candidate hops, 49 were followed to a saddle.", "As the potential relaxes them, without DFT, the hops that it followed to a saddle cross the crystal along [011] at 1.24 eV, which fails a check and may be far off. That figure doesn't count as a value. Halfway along, and roughly relaxed by the potential in the smaller cell, 3 hops whose saddles weren't reached lie at 0.78 eV, 0.86 eV and 0.94 eV. The search broke down there, so that is no result. 2 of their bands had their highest images at 25.66 eV and 25.76 eV when given up, which is no result either. Every barrier, place, length and energy here, but the perfect crystal's, comes from structures that the learned potential relaxed and DFT didn't."]}, "run_times": {"this_property": ["The learned potential PET-MAD, relaxations and nudged elastic bands for an interstitial's hops, then single points of the smaller cell in PET-OMat (65 atoms, at least 49 paths, minima and saddles relaxed again with 257 atoms): 2.1 h on 16 vCPUs (Intel Xeon)."]}}